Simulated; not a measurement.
{"formula": "Cd5(BO3)3Cl", "space_group": "Cm", "property": "dielectric response", "method": {"name": "r²SCAN perturbation theory, at 0 K", "program": "dft", "known_error": "In our tests against measurements, in r²SCAN, electronic permittivities of main-group and closed-shell compounds were typically 4% too high (65 crystals), and static ones under 20 were 4% off (85, mostly measured at room temperature)."}, "notes": ["The indices and the reflectance, at normal incidence, hold well below the gap and above the vibrations, and the polarisability is by Clausius and Mossotti's relation. A single permittivity is a mean over directions, and the single index and the reflectance follow from the mean electronic permittivity. The principal indices are listed lowest first, and the birefringence is their spread.", "Tensors have x along a and y in the plane of a and b, and a Born tensor is that of the atom at its site's listed position, with a row for each direction of the field. An element's sites are numbered in the structure's order.", "The listed frequencies are harmonic, at Γ and transverse, with each degenerate set given once. Stability away from Γ wasn't calculated.", "The static permittivity is for a cell that keeps its shape, so it leaves out any part from a piezoelectric strain.", "The remaining notes are on the crystal's structure and ground state.", "The gap of an oxide of Zn, Cd, In or tetravalent Sn in r²SCAN is often half the real one."], "structure": {"cell": {"a": 8.208, "b": 16.065, "c": 3.487, "beta": 99.17}, "sites": [["Cd", "2a", 0, 0, 0], ["Cd", "4b", 0.0722, 0.3716, 0.2532], ["Cd", "4b", 0.1982, 0.1755, 0.6018], ["B", "2a", 0.332, 0, 0.6603], ["B", "4b", 0.3796, 0.3012, 0.0217], ["O", "2a", 0.1619, 0, 0.564], ["O", "4b", 0.0181, 0.1479, 0.0365], ["O", "4b", 0.2271, 0.3202, 0.8112], ["O", "4b", 0.3892, 0.2278, 0.2287], ["O", "4b", 0.4101, 0.076, 0.7047], ["Cl", "2a", 0.7615, 0, 0.3975]], "relaxed_in": "r²SCAN", "starting_structure": "a measured one from the Crystallography Open Database"}, "values": {"static_permittivity": 13.9, "electronic_permittivity": 3.58, "ionic_permittivity": 10.4, "refractive_index": 1.89, "principal_refractive_indices": [1.843, 1.897, 1.932], "birefringence": 0.088, "reflectance_below_the_gap": 0.095, "electronic_polarisability_Å3_per_formula_unit": 25.0, "static_permittivity_tensor": [[9.91, 0, 2.46], [0, 18.7, 0], [2.46, 0, 13.3]], "electronic_permittivity_tensor": [[3.69, 0, 0.11], [0, 3.6, 0], [0.11, 0, 3.44]], "born_charges_e": [{"site": "Cd1", "mean": 2.43, "tensor": [[2.36, 0, -0.03], [0, 2.42, 0], [0.01, 0, 2.5]]}, {"site": "Cd2", "mean": 2.45, "tensor": [[2.49, 0.08, 0.02], [0.02, 2.34, 0.02], [0.04, 0.04, 2.51]]}, {"site": "Cd3", "mean": 2.46, "tensor": [[2.48, 0.07, 0], [0.03, 2.44, 0.05], [-0.03, 0.05, 2.46]]}, {"site": "B1", "mean": 2.11, "tensor": [[2.76, 0, 0.57], [0, 3.17, 0], [0.52, 0, 0.39]]}, {"site": "B2", "mean": 2.08, "tensor": [[2.69, 0.65, 0.72], [0.51, 2.24, -0.82], [0.73, -0.76, 1.31]]}, {"site": "O1", "mean": -1.94, "tensor": [[-2.8, 0, -0.35], [0, -1.58, 0], [-0.3, 0, -1.46]]}, {"site": "O2", "mean": -1.94, "tensor": [[-2.36, 0.54, -0.06], [0.49, -1.98, -0.09], [-0.06, -0.08, -1.47]]}, {"site": "O3", "mean": -1.93, "tensor": [[-2.26, 0.28, -0.52], [0.39, -1.66, 0.15], [-0.55, 0.06, -1.89]]}, {"site": "O4", "mean": -1.91, "tensor": [[-1.66, -0.04, -0.04], [-0.06, -2.36, 0.59], [-0.06, 0.56, -1.73]]}, {"site": "O5", "mean": -1.91, "tensor": [[-1.88, -0.51, -0.15], [-0.4, -2.47, -0.12], [-0.13, -0.11, -1.38]]}, {"site": "Cl", "mean": -1.18, "tensor": [[-1.33, 0, -0.11], [0, -1.14, 0], [-0.11, 0, -1.08]]}], "infrared_active_frequencies_cm-1": [47, 54, 64, 65, 72, 83, 85, 109, 115, 117, 123, 132, 140, 159, 160, 170, 187, 198, 211, 218, 226, 242, 245, 251, 254, 277, 280, 281, 292, 296, 352, 353, 367, 561, 562, 584, 590, 605, 609, 716, 717, 729, 921, 922, 946, 1186, 1210, 1213, 1254, 1275, 1329], "permittivity_that_each_adds": [0.91, 1.41, 0.0, 1.25, 0.62, 0.0, 0.08, 0.25, 0.02, 0.43, 0.49, 0.14, 0.27, 0.6, 0.03, 0.23, 0.03, 0.25, 0.71, 0.45, 0.68, 0.12, 0.02, 0.04, 0.39, 0.0, 0.05, 0.18, 0.01, 0.03, 0.04, 0.06, 0.04, 0.0, 0.01, 0.0, 0.0, 0.01, 0.0, 0.04, 0.01, 0.02, 0.0, 0.0, 0.0, 0.06, 0.19, 0.17, 0.01, 0.0, 0.0], "other_optical_frequencies_cm-1": [], "highest_polar_longitudinal_frequency_cm-1": 1338}, "ground_state": {"method": "r²SCAN", "program": "dft", "energy_above_hull_meV_per_atom": 4, "magnetic_order": "none"}, "notes_on_the_results": {"notes": ["Of the 10.4 that the ions add to the mean permittivity, 1.41 comes from the vibration at 54 cm⁻¹ (kinetic energy 59% Cd and 38% O), 1.25 from that at 65 cm⁻¹ (66% Cd and 30% O) and 0.91 from that at 47 cm⁻¹ (71% Cd and 23% O). The polar vibrations' mean frequency, weighted by what each adds and taken over inverse squares, is 82 cm⁻¹.", "The lowest optical vibration's kinetic energy is 71% Cd and 23% O, and the highest one's 71% B and 29% O."]}, "run_times": {"this_property": ["r²SCAN DFPT Γ-point phonons, permittivity and Born charges with their ground state (18 atoms, 81 k-points, further k-points of its own for the field's response): 64 s on 16 vCPUs (AMD EPYC)."]}}